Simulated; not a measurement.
{"formula": "CuCd2GaS4", "space_group": "Cm", "property": "Seebeck coefficient against doping and temperature", "of": {"carriers": "holes"}, "method": {"name": "Boltzmann equation at a constant relaxation time, on HSE06's bands with spin–orbit coupling, as our own script fitted them to its levels and r²SCAN's", "program": "The DFT code and BoltzTraP2 26.3.1", "known_error": "In our tests on 16 doped crystals with gaps under 1 eV in r²SCAN, it missed 66 measured coefficients by 20 μV/K in the median, and nine in ten by under 70."}, "notes": ["BoltzTraP2 interpolated the bands from 317 k-points that symmetry leaves distinct, and misses further points near the edges by about 1 meV.", "Each mass is that of one parabolic band with as many holes and the same conductivity or Seebeck coefficient.", "While one sign of carrier conducts, the coefficient depends on how the relaxation time changes with energy, and not on its length. The second set of values has scattering in proportion to the density of states, which in doped crystals missed measurements by more, nearly always falling short, and sometimes had the wrong sign.", "The highest power factor is sought among the dopings of 10¹⁷ to 10²¹ per cm³ that give the coefficient the carriers' own sign, and leave the Fermi level within 0.5 eV of the gap.", "Doping only moves the Fermi level in the static crystal's bands, which is crude at 10²¹ per cm³. Phonon drag and polarons are left out, and whether the crystal can be so doped or so heated isn't calculated.", "The remaining notes are on the crystal's structure and ground state.", "r²SCAN puts Cu's and Ag's filled d levels too high, so such a compound's gap is typically 0.6 to 1.1 eV too narrow, and can close."], "caution": "Some of these results are doubtful; see the notes after them.", "values": {"net_doping_per_cm3": [1e+18, 1e+19, 1e+20, 1e+21], "seebeck_coefficient_microvolt_per_K": {"300 K": [562, 366, 183, 59], "600 K": [660, 463, 269, 106], "900 K": [694, 517, 321, 142]}, "seebeck_coefficient_with_scattering_by_density_of_states_microvolt_per_K": {"300 K": [485, 291, 123, 22], "600 K": [594, 397, 208, 64], "900 K": [228, 452, 264, 98]}, "seebeck_coefficient_by_axis_microvolt_per_K": {"best conducting": {"300 K": [562, 365, 182, 54], "600 K": [656, 458, 264, 97], "900 K": [695, 508, 312, 129]}, "second": {"300 K": [570, 373, 186, 41], "600 K": [652, 454, 258, 139], "900 K": [658, 520, 329, 202]}, "third": {"300 K": [548, 353, 193, 137], "600 K": [763, 566, 377, 138], "900 K": [732, 607, 406, 157]}}, "conductivity_over_relaxation_time_1e18_per_ohm_m_s": {"300 K": [0.031, 0.31, 2.9, 20], "600 K": [0.025, 0.25, 2.4, 19], "900 K": [0.021, 0.21, 2.1, 18]}, "conductivity_over_relaxation_time_by_axis_1e18_per_ohm_m_s": {"best conducting": {"300 K": [0.08, 0.79, 7.4, 50], "600 K": [0.062, 0.62, 6.0, 46], "900 K": [0.052, 0.51, 5.0, 41]}, "second": {"300 K": [0.011, 0.11, 1.1, 6.9], "600 K": [0.0089, 0.089, 0.86, 6.6], "900 K": [0.0077, 0.074, 0.72, 7.1]}, "third": {"300 K": [0.003, 0.029, 0.24, 4.4], "600 K": [0.0035, 0.035, 0.36, 5.1], "900 K": [0.005, 0.048, 0.49, 5.0]}}, "undoped_seebeck_coefficient_microvolt_per_K": {"600 K": -639, "900 K": -438}, "undoped_seebeck_coefficient_with_scattering_by_density_of_states_microvolt_per_K": {"600 K": -936, "900 K": -620}, "undoped_seebeck_coefficient_by_axis_microvolt_per_K": {"best conducting": {"600 K": -354, "900 K": -262}, "second": {"600 K": -862, "900 K": -596}, "third": {"600 K": -933, "900 K": -594}}, "undoped_conductivity_over_relaxation_time_1e18_per_ohm_m_s": {"600 K": 9.5e-05, "900 K": 0.0067}, "undoped_conductivity_over_relaxation_time_by_axis_1e18_per_ohm_m_s": {"best conducting": {"600 K": 0.00013, "900 K": 0.0095}, "second": {"600 K": 8.6e-05, "900 K": 0.0061}, "third": {"600 K": 6.5e-05, "900 K": 0.0046}}, "undoped_carriers_of_each_sign_per_cm3": {"600 K": 630000000000000.0, "900 K": 4.9e+16}, "fermi_level_below_the_valence_band_top_eV": {"300 K": [-0.1, -0.04, 0.03, 0.17], "600 K": [-0.27, -0.15, -0.03, 0.15], "900 K": [-0.46, -0.28, -0.1, 0.13]}, "conductivity_mass_in_electron_masses": {"300 K": [0.9, 0.9, 0.97, 1.4], "600 K": [1.1, 1.1, 1.2, 1.5], "900 K": [1.3, 1.3, 1.4, 1.6]}, "seebeck_mass_in_electron_masses": {"300 K": [1.7, 1.7, 1.8, 2.0], "600 K": [1.8, 1.8, 1.8, 1.9], "900 K": [1.9, 1.9, 1.9, 1.9]}, "highest_power_factor_over_relaxation_time_1e10_W_per_m_K2_s": {"300 K": 10, "600 K": 23, "900 K": 36}, "doping_at_that_power_factor_per_cm3": {"300 K": 2e+20, "600 K": 5e+20, "900 K": 7e+20}, "seebeck_coefficient_at_that_power_factor_microvolt_per_K": {"300 K": 150, "600 K": 153, "900 K": 163}, "gap_of_these_bands_eV": 1.13}, "structure": {"cell": {"a": 14.671, "b": 3.923, "c": 6.804, "beta": 116.66}, "sites": [["Cu", "2a", 0, 0, 0], ["Cd", "2a", 0.2404, 0, 0.8885], ["Cd", "2a", 0.744, 0, 0.4193], ["Ga", "2a", 0.4957, 0, 0.4688], ["S", "2a", 0.045, 0, 0.6993], ["S", "2a", 0.3212, 0, 0.3088], ["S", "2a", 0.5526, 0, 0.2066], ["S", "2a", 0.8247, 0, 0.8229]], "relaxed_in": "r²SCAN", "starting_structure": "a calculated one from the Alexandria database"}, "ground_state": {"method": "r²SCAN", "program": "dft", "energy_above_hull_meV_per_atom": 74, "magnetic_order": "none"}, "notes_on_the_results": {"notes": ["The bands are r²SCAN's, corrected by a fit to HSE06's own levels at 43 k-points. Near the edges the fit misses a point that is left out of it by about 3 meV, on average.", "The bands have a gap of 1.13 eV, against a gap of 0.27 eV in r²SCAN with spin–orbit coupling.", "Within 0.3 eV of their top, the valence bands have maxima at Γ (one valley) and at Γ (one valley, 0.15 eV lower).", "The undoped crystal's own electrons and holes change the coefficient by 10 μV/K or more up to 10¹⁸ per cm³ at 900 K, and the second set's often at heavier doping and lower temperature too. Those values hang on the gap, and on giving electrons and holes the same relaxation time.", "The undoped values hang on the gap, and the coefficient above all on the assumption that electrons and holes have the same relaxation time. At 600 and 900 K they hold only for a perfect crystal, since a real one's defects can outnumber so few carriers. At 600 K the coefficient can be tens of μV/K off, since the sums count no state over 18 kT from the Fermi level. At 300 K the gap is too wide for the sums to give them.", "The values without an axis are for grains of all orientations side by side. In so low a symmetry the axes are the conductivity's principal ones, which are found anew at each doping and temperature. It can conduct under 5% as well along the third as it does at best, so the coefficient there is of little use, and a few carriers of the other sign can set it."]}, "run_times": {"this_property": ["r²SCAN+SOC single point with band energies, 7 runs (8 atoms, 120 k-points): from 12 s (bands at 13 k-points) to 31 s (bands at 117 k-points) on 16 vCPUs (AMD EPYC), summing to 2.3 min.", "Gaussian-process model of a hybrid's correction to the bands, 3 runs: 2 s each on 4 vCPUs (AMD EPYC), summing to 6 s.", "HSE06+SOC single point with band energies, 2 runs (8 atoms, 36 k-points, light settings): 1.9 min (bands at 12 k-points) and 2.1 min (bands at 18 k-points) on 16 vCPUs (AMD EPYC).", "BoltzTraP2, band interpolation and Boltzmann transport (8 atoms, 12 bands, 317 irreducible k-points): 25 s on 4 vCPUs (AMD EPYC).", "BoltzTraP2, band interpolation and search for valleys (8 atoms, 12 bands, 317 irreducible k-points): 21 s on 4 vCPUs (AMD EPYC).", "Together these used 1.7 vCPU-hours."]}}